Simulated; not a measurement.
{"formula": "K3CeTa2O9", "space_group": "P-3m1", "property": "plasma frequency and Fermi velocity", "method": {"name": "r²SCAN", "program": "The DFT code and BoltzTraP2 26.3.1", "known_error": "In our tests on 28 metals, its plasma frequencies missed the measured ones by 13% in the median and were mostly too high, most of all in the magnets Fe and FeSn, at 1.7 and 2.6 times the measured."}, "notes": ["BoltzTraP2 interpolated the bands from 724 irreducible k-points. The sums over the Fermi surface are at 300 K, without spin–orbit coupling. The plasma frequency is Drude's, unscreened. All electrons are taken to have one mean free path λ, which isn't calculated. Correlations that make electrons heavier are left out.", "These are the figures of the magnetic order that is given, and can change much with that order.", "Where Ce's 4f states lie at the Fermi level, their correlation can make the real velocity and plasma frequency far lower.", "The remaining notes are on the crystal's structure and ground state.", "r²SCAN leaves the 4f electron of trivalent Ce at the Fermi level, which can make an insulator a metal. A partly filled 4f shell has several states in r²SCAN, and a calculation can end in one that is up to 0.1 eV per atom above the lowest.", "Without a U, r²SCAN can turn an insulating oxide or halide with moments into a metal.", "r²SCAN can give a metal moments that are too large, or that the real one lacks, and can choose the wrong order."], "caution": "The crystal's structure or ground state is in some doubt; see the notes after the results.", "values": {"plasma_frequency_eV": 1.43, "rms_fermi_velocity_1e5_m_per_s": 1.74, "resistivity_times_mean_free_path_1e-16_ohm_m2": 44.6, "lowest_plasma_frequency_eV": 1.28, "highest_plasma_frequency_eV": 1.5, "resistivity_times_mean_free_path_along_best_axis_1e-16_ohm_m2": 41.0, "resistivity_times_mean_free_path_along_worst_axis_1e-16_ohm_m2": 54.2, "spin_polarisation_of_current_percent": -100}, "structure": {"cell": {"a": 5.851, "c": 7.225}, "sites": [["K", "1a", 0, 0, 0], ["K", "2d", "1/3", "2/3", 0.3313], ["Ce", "1b", 0, 0, 0.5], ["Ta", "2d", "1/3", "2/3", 0.8414], ["O", "3e", 0.5, 0, 0], ["O", "6i", 0.1763, 0.8237, 0.6854]], "relaxed_in": "r²SCAN", "starting_structure": "a calculated one from the Alexandria database"}, "ground_state": {"method": "r²SCAN", "program": "dft", "energy_above_hull_meV_per_atom": 79, "magnetic_order": "ferromagnetic", "kind_of_order_is_decided_in_this_method": false}, "notes_on_the_results": {"notes": ["The plasma frequency is 1.50 eV in the ab plane and 1.28 along c, with a root mean square of 1.43.", "The resistivity times λ is 41.0 × 10⁻¹⁶ Ω m² in the ab plane and 54.2 along c, with a harmonic mean of 44.6.", "The mean plasma frequency is 0.03 eV for the majority spin and 1.43 eV for the minority spin, which add in squares. In these sums the two spins have 0.00 and 0.37 states per eV and atom. With one relaxation time, the current's spin polarisation is 100%, in favour of the minority spin.", "The remaining notes are on the crystal's structure and ground state.", "The magnetic order is undecided, since a rougher run with opposed spins, which are slight within the atomic spheres, ended near or below parallel spins and wasn't followed up.", "The ground state's Fermi level lies about 0.2 eV below a gap of about 2.0 eV, with 1 hole between them for every 15 atoms."]}, "run_times": {"this_property": ["r²SCAN single point with band energies, 8 runs (15 atoms, 525 k-points, spin-polarised): from 18 s (bands at 101 k-points) to 72 s (bands at 320 k-points) on 16 vCPUs (Intel Xeon), summing to 5.2 min.", "BoltzTraP2, band interpolation and Boltzmann transport, 4 runs (15 atoms, 10 bands): from 3 s (55 irreducible k-points) to 5 s (724 irreducible k-points) on 4 vCPUs (AMD EPYC), summing to 15 s.", "Together these used 85 vCPU-minutes."]}}